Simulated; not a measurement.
{"formula": "WCoNi2", "space_group": "I-4m2", "property": "magnetocrystalline anisotropy and orbital moments", "method": {"name": "r²SCAN with spin–orbit coupling, in the projected form, by second variation, summed by tetrahedra", "program": "dft", "known_error": "On 20 ferromagnetic metals in our tests, given their measured structures and orders, it had the measured easy direction for 16 and the anisotropy constant within a factor of two for 10, but another order can reverse its sign. r²SCAN has no unique form for spins that can tilt. On 60 random magnets with small cells, in the DFT code but with smearing, older PAW data and coarser k-meshes, the spin–orbit part in its multicollinear form, which we trust less, differed from the projected form's by a median of 21%, and had the other sign for 6. In the projected form, second variation came within 10% of self-consistent runs for 56 of the 58 of those that had both."}, "notes": ["With so heavy an element, second variation can be a third off a self-consistent result.", "The anisotropy is for 0 K, and includes the dipolar energy. We haven't tested the orbital moments against measurements.", "An element's sites are numbered as they come in the structure.", "The remaining notes are on the crystal's structure and ground state.", "r²SCAN puts the magnetic metals Cr, Fe and Co too low in energy beside many of their compounds, so one that has been made can seem unstable, most of all where that element is among its competing phases.", "r²SCAN can give a metal moments that are too large, or that the real one lacks, and can choose the wrong order."], "values": {"anisotropy_constant_MJ_per_m3": -5.2, "anisotropy_energy_meV_per_magnetic_atom": -1.5, "easy_plane_at_right_angles_to": "c", "direction_is_clear_of_the_k_point_error": true, "orbital_moments_μB": {"spins along c": {"Co": 0.064, "Ni2": 0.009}, "spins along a": {"Co": 0.068, "Ni2": 0.003}}}, "structure": {"cell": {"a": 3.594, "c": 7.171}, "sites": [["W", "2a", 0, 0, 0], ["Co", "2c", 0, 0.5, 0.25], ["Ni", "2b", 0, 0, 0.5], ["Ni", "2d", 0, 0.5, 0.75]], "relaxed_in": "r²SCAN", "starting_structure": "a calculated one from the Alexandria database"}, "ground_state": {"method": "r²SCAN", "program": "dft", "energy_above_hull_meV_per_atom": 61, "magnetic_order": "antiferromagnetic"}, "notes_on_the_results": {"notes": ["In the calculated order, spins are parallel out to 3.59 Å, and opposed in all of the Co–Co pairs at 4.39 Å and in none at 5.08 Å. The real crystal's pattern can be another.", "Spin–orbit coupling is added to the collinear state by second variation. In r²SCAN the spin moments within atomic spheres are Co ±1.09, Ni2 ±0.15 μB.", "The spins lie in the plane at right angles to c. Along c they cost 1.50 meV per magnetic atom more, so K = −5.20 MJ/m³, to within about 0.21 from the k-points and how they are summed.", "In meV per magnetic atom, the energy along a less that along c is made of −1.37 from spin–orbit coupling in second variation with smearing, −0.12 from removing the smearing and −0.01 from the dipolar fields between the atoms (without a sample's shape). Half the change in each element's spin–orbit energy is W −1.36, Co +0.09, Ni +0.04. That splits what two elements cause together equally between them, and would add up to the first part if second order were exact.", "Orbital moments are means over a site's atoms, projected on orthogonalised (Löwdin) atomic orbitals, in second variation, and positive where parallel to the atom's spin.", "The dipolar part is summed over the spin density of the run without spin–orbit coupling. It leaves out each atom's field on itself, taking an atom to be all the points that lie nearest to it.", "In its projected form, r²SCAN sees the spin density only along the direction that is being tested, so a tilt of the spins away from that direction has no exchange field.", "The finest k-mesh has 3,456 points. The directions' energies are summed on it by tetrahedra, which have no smearing but converge more slowly with the k-mesh. The density, the spin and orbital moments and the elements' shares have a Gaussian smearing of 0.1 eV. The PAW data and the cutoff, of 561 eV, are the defaults of the DFT code."]}, "run_times": {"this_property": ["r²SCAN single point (8 atoms, 432 k-points, spin-polarised): 31 s on 4 vCPUs (Intel Xeon).", "NumPy and SciPy, dipolar sum over the spin density: 4 s on 4 vCPUs (Intel Xeon).", "r²SCAN single point with force-theorem magnetic anisotropy, continued from the converged state (8 atoms, 432 k-points, 3,456-point k-mesh for the non-self-consistent bands, spin-polarised): 4.2 min on 4 vCPUs (Intel Xeon).", "Together these used 19 vCPU-minutes."]}}